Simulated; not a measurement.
{"formula": "Ca2Al(SO4)2ClF2·4H2O", "space_group": "I4/m", "property": "phonon spectrum", "method": {"name": "harmonic phonons by finite displacements in r²SCAN", "program": "The DFT code for the forces and phonopy 4.13 for the interpolation, with our own scripts for the force constants and sums", "known_error": "In our tests of r²SCAN on insulators without moments, the highest optical frequency at Γ, without any longitudinal shift, was typically 1.3% from the measured one (91 crystals) and the entropy at 298 K 1.2% (62), with nine in ten within about 6 and 4%, but one soft polar mode was 30% too low."}, "notes": ["The force constants are from frozen waves at 4 distinct wavevectors, on a superlattice that is at least 13 Å across.", "The LO–TO splitting is from Born charges and ε∞ found by perturbation theory with r²SCAN.", "The optical frequencies at Γ are without the shift of the longitudinal modes.", "The sums over the modes are given whether or not the crystal survives to each temperature, and leave out anharmonicity and thermal expansion.", "An instability between the calculated wavevectors could be missed, as could a weak one to a uniform strain.", "The Debye temperature is that of a Debye spectrum with the same mean frequency, and can lie far from the usual one, which rests on the sound waves.", "The dispersion's lines are in the reciprocal axes of the conventional cell, and run from Γ up to the wave that doubles the primitive cell. A point with * is interpolated, which is least sure for the lowest branches, and can make a real mode imaginary. At ζ = 0 the longitudinal modes have their shift for that direction.", "Wavevectors q are in the reciprocal axes of the conventional cell.", "The remaining notes are on the crystal's structure and ground state.", "The gap in r²SCAN is typically 20 to 30% too narrow, by our tests."], "structure": {"cell": {"a": 6.842, "c": 13.266}, "sites": [["Ca", "4e", 0, 0, 0.2997], ["Al", "2a", 0, 0, 0], ["H", "16i", 0.1062, 0.3371, 0.0601], ["S", "4d", 0, 0.5, 0.25], ["Cl", "2b", 0, 0, 0.5], ["O", "8h", 0.0502, 0.2759, 0], ["O", "16i", 0.067, 0.6631, 0.3148], ["F", "4e", 0, 0, 0.1323]], "relaxed_in": "r²SCAN", "starting_structure": "a measured one from the Crystallography Open Database"}, "values": {"has_imaginary_modes": false, "highest_frequency_cm-1": 3554, "optical_frequencies_at_gamma_cm-1": [74, 74, 84, 84, 101, 101, 111, 111, 121, 122, 126, 126, 137, 149, 149, 152, 171, 208, 211, 211, 229, 250, 264, 264, 268, 268, 273, 273, 290, 296, 318, 318, 354, 389, 433, 444, 449, 451, 484, 520, 520, 532, 562, 562, 569, 608, 608, 613, 625, 625, 629, 666, 666, 668, 711, 762, 791, 834, 834, 876, 930, 995, 995, 1098, 1098, 1117, 1117, 1117, 1134, 1621, 1621, 1629, 1654, 3437, 3448, 3448, 3476, 3476, 3476, 3494, 3500], "highest_longitudinal_frequency_at_gamma_cm-1": 3552, "frequencies_at_zone_boundary_cm-1": {"q = (0, 0, 1)": [52, 52, 63, 63, 82, 82, 98, 99, 99, 99, 107, 107, 124, 132, 132, 140, 144, 144, 155, 166, 211, 211, 213, 219, 259, 259, 259, 272, 272, 275, 275, 296, 306, 318, 318, 360, 383, 438, 449, 449, 467, 472, 520, 520, 549, 558, 558, 573, 614, 617, 617, 621, 621, 637, 665, 665, 682, 721, 773, 793, 835, 835, 877, 939, 994, 995, 1094, 1094, 1107, 1121, 1121, 1190, 1622, 1622, 1630, 1655, 3448, 3448, 3452, 3474, 3475, 3475, 3493, 3554], "q = (1/2, 1/2, 0)": [56, 70, 81, 86, 90, 100, 101, 104, 107, 115, 121, 128, 129, 140, 146, 146, 190, 191, 191, 201, 209, 212, 214, 216, 226, 226, 248, 255, 261, 271, 290, 291, 296, 326, 338, 353, 382, 435, 443, 445, 454, 457, 542, 543, 544, 567, 568, 574, 604, 617, 619, 624, 628, 628, 663, 665, 682, 693, 777, 787, 822, 877, 878, 905, 995, 996, 1094, 1101, 1111, 1125, 1149, 1169, 1629, 1630, 1632, 1637, 3439, 3451, 3466, 3474, 3475, 3476, 3478, 3511], "q = (1/2, 0, 1/2)": [61, 66, 72, 79, 83, 89, 100, 106, 106, 114, 115, 119, 130, 134, 137, 146, 151, 152, 171, 199, 210, 211, 212, 225, 236, 238, 259, 263, 269, 275, 280, 293, 303, 318, 330, 359, 384, 434, 445, 447, 455, 463, 522, 541, 558, 559, 568, 572, 588, 614, 615, 622, 624, 655, 663, 663, 686, 707, 777, 782, 834, 847, 878, 923, 995, 995, 1105, 1111, 1115, 1120, 1133, 1165, 1623, 1626, 1635, 1644, 3439, 3449, 3455, 3475, 3476, 3482, 3501, 3501]}, "dispersion_cm-1": {"(ζ, 0, 0)": {"ζ = 0": [0, 0, 0, 74, 81, 84, 84, 101, 104, 111, 111, 121, 122, 126, 133, 137, 149, 149, 152, 171, 208, 211, 211, 229, 250, 264, 264, 268, 273, 273, 290, 296, 299, 318, 339, 354, 389, 433, 444, 449, 451, 484, 520, 532, 539, 562, 562, 569, 608, 613, 616, 625, 625, 629, 666, 668, 703, 711, 762, 791, 834, 834, 876, 930, 995, 995, 1098, 1117, 1117, 1117, 1134, 1162, 1621, 1628, 1629, 1654, 3437, 3448, 3459, 3476, 3476, 3476, 3494, 3500], "ζ = 1/2*": [55, 56, 71, 77, 84, 88, 92, 97, 108, 114, 117, 118, 126, 133, 140, 144, 146, 149, 200, 200, 205, 211, 220, 225, 240, 241, 254, 262, 273, 273, 277, 293, 297, 319, 331, 354, 384, 435, 445, 446, 454, 466, 522, 536, 555, 559, 564, 569, 609, 618, 619, 623, 626, 628, 656, 678, 690, 704, 778, 783, 834, 847, 878, 923, 995, 995, 1104, 1110, 1113, 1124, 1134, 1163, 1623, 1627, 1635, 1644, 3439, 3449, 3462, 3475, 3475, 3477, 3483, 3516], "ζ = 1": [52, 52, 63, 63, 82, 82, 98, 99, 99, 99, 107, 107, 124, 132, 132, 140, 144, 144, 155, 166, 211, 211, 213, 219, 259, 259, 259, 272, 272, 275, 275, 296, 306, 318, 318, 360, 383, 438, 449, 449, 467, 472, 520, 520, 549, 558, 558, 573, 614, 617, 617, 621, 621, 637, 665, 665, 682, 721, 773, 793, 835, 835, 877, 939, 994, 995, 1094, 1094, 1107, 1121, 1121, 1190, 1622, 1622, 1630, 1655, 3448, 3448, 3452, 3474, 3475, 3475, 3493, 3554]}, "(ζ, ζ, 0)": {"ζ = 0": [0, 0, 0, 74, 81, 84, 84, 101, 104, 111, 111, 121, 122, 126, 133, 137, 149, 149, 152, 171, 208, 211, 211, 229, 250, 264, 264, 268, 273, 273, 290, 296, 299, 318, 339, 354, 389, 433, 444, 449, 451, 484, 520, 532, 539, 562, 562, 569, 608, 613, 616, 625, 625, 629, 666, 668, 703, 711, 762, 791, 834, 834, 876, 930, 995, 995, 1098, 1117, 1117, 1117, 1134, 1162, 1621, 1628, 1629, 1654, 3437, 3448, 3459, 3476, 3476, 3476, 3494, 3500], "ζ = 1/4*": [47, 59, 69, 81, 83, 97, 98, 106, 106, 110, 114, 124, 131, 131, 141, 146, 149, 153, 171, 188, 206, 209, 212, 220, 247, 255, 255, 258, 269, 284, 289, 290, 293, 322, 338, 353, 385, 433, 444, 448, 451, 469, 531, 534, 553, 554, 568, 569, 607, 615, 620, 621, 625, 630, 665, 674, 686, 703, 771, 789, 828, 853, 877, 922, 995, 995, 1099, 1106, 1116, 1122, 1140, 1165, 1624, 1628, 1631, 1647, 3438, 3449, 3461, 3475, 3476, 3477, 3486, 3506], "ζ = 1/2": [56, 70, 81, 86, 90, 100, 101, 104, 107, 115, 121, 128, 129, 140, 146, 146, 190, 191, 191, 201, 209, 212, 214, 216, 226, 226, 248, 255, 261, 271, 290, 291, 296, 326, 338, 353, 382, 435, 443, 445, 454, 457, 542, 543, 544, 567, 568, 574, 604, 617, 619, 624, 628, 628, 663, 665, 682, 693, 777, 787, 822, 877, 878, 905, 995, 996, 1094, 1101, 1111, 1125, 1149, 1169, 1629, 1630, 1632, 1637, 3439, 3451, 3466, 3474, 3475, 3476, 3478, 3511]}, "(0, 0, ζ)": {"ζ = 0": [0, 0, 0, 74, 74, 84, 84, 101, 101, 111, 111, 121, 122, 126, 126, 149, 149, 152, 161, 171, 211, 211, 227, 229, 250, 264, 264, 268, 268, 273, 273, 293, 296, 318, 318, 389, 389, 433, 446, 449, 451, 484, 520, 520, 562, 562, 569, 571, 608, 608, 613, 625, 625, 629, 666, 666, 673, 734, 762, 791, 834, 834, 876, 940, 995, 995, 1098, 1098, 1117, 1117, 1117, 1193, 1621, 1621, 1629, 1654, 3437, 3448, 3448, 3476, 3476, 3494, 3500, 3552], "ζ = 1/2*": [30, 30, 75, 75, 79, 79, 88, 96, 96, 110, 115, 115, 126, 126, 126, 148, 148, 151, 153, 180, 187, 210, 210, 224, 255, 261, 261, 270, 270, 274, 274, 296, 308, 318, 318, 376, 386, 436, 447, 449, 458, 477, 520, 520, 560, 560, 568, 573, 590, 611, 611, 625, 625, 660, 664, 666, 666, 727, 769, 792, 835, 835, 876, 939, 995, 995, 1096, 1096, 1112, 1119, 1119, 1191, 1622, 1622, 1629, 1655, 3442, 3448, 3448, 3476, 3476, 3489, 3493, 3553], "ζ = 1": [52, 52, 63, 63, 82, 82, 98, 99, 99, 99, 107, 107, 124, 132, 132, 140, 144, 144, 155, 166, 211, 211, 213, 219, 259, 259, 259, 272, 272, 275, 275, 296, 306, 318, 318, 360, 383, 438, 449, 449, 467, 472, 520, 520, 549, 558, 558, 573, 614, 617, 617, 621, 621, 637, 665, 665, 682, 721, 773, 793, 835, 835, 877, 939, 994, 995, 1094, 1094, 1107, 1121, 1121, 1190, 1622, 1622, 1630, 1655, 3448, 3448, 3452, 3474, 3475, 3475, 3493, 3554]}}, "density_of_states": {"bin_width_cm-1": 200, "percent_of_modes": [24, 20, 14, 14, 7, 7, 0, 0, 5, 0, 0, 0, 0, 0, 0, 0, 0, 10]}, "mean_frequency_cm-1": 799, "mean_frequency_by_element_cm-1": {"Ca": 217, "Al": 435, "H": 1694, "S": 682, "Cl": 140, "O": 486, "F": 304}, "debye_temperature_of_the_mean_frequency_K": 1532, "widest_gap_cm-1": 1782, "branch_groups": [{"branches": 33, "range_cm-1": [0, 310], "kinetic_energy_percent": {"O": 51, "Ca": 17, "F": 11}}, {"branches": 2, "range_cm-1": [318, 339], "kinetic_energy_percent": {"O": 45, "F": 23, "Al": 21}}, {"branches": 2, "range_cm-1": [353, 389], "kinetic_energy_percent": {"O": 51, "Al": 14, "H": 12, "F": 12}}, {"branches": 5, "range_cm-1": [433, 484], "kinetic_energy_percent": {"O": 92}}, {"branches": 16, "range_cm-1": [520, 734], "kinetic_energy_percent": {"O": 39, "H": 36}}, {"branches": 2, "range_cm-1": [762, 793], "kinetic_energy_percent": {"H": 84, "O": 14}}, {"branches": 3, "range_cm-1": [822, 878], "kinetic_energy_percent": {"H": 93}}, {"branches": 1, "range_cm-1": [905, 940], "kinetic_energy_percent": {"H": 81, "Al": 11}}, {"branches": 2, "range_cm-1": [994, 996], "kinetic_energy_percent": {"O": 99}}, {"branches": 5, "range_cm-1": [1093, 1150], "kinetic_energy_percent": {"O": 54, "S": 45}}, {"branches": 1, "range_cm-1": [1162, 1193], "kinetic_energy_percent": {"O": 54, "S": 44}}, {"branches": 4, "range_cm-1": [1621, 1655], "kinetic_energy_percent": {"H": 93}}, {"branches": 3, "range_cm-1": [3437, 3466], "kinetic_energy_percent": {"H": 96}}, {"branches": 5, "range_cm-1": [3474, 3554], "kinetic_energy_percent": {"H": 93}}], "zero_point_energy_meV_per_atom": 148.5, "vibrational_free_energy_meV_per_atom": {"50 K": 148, "100 K": 147, "200 K": 139, "298 K": 125, "600 K": 56, "1000 K": -81}, "vibrational_entropy_J_per_K_mol_atoms": {"50 K": 1.3, "100 K": 4.5, "200 K": 10.6, "298 K": 15.8, "600 K": 27.6, "1000 K": 38.1}, "isochoric_heat_capacity_J_per_K_mol_atoms": {"50 K": 2.8, "100 K": 6.5, "200 K": 11.3, "298 K": 14.5, "600 K": 19.2, "1000 K": 21.5}, "isochoric_specific_heat_at_298_K_J_per_g_K": 0.911, "mean_on_site_force_constant_N_per_m": {"Ca": 133, "Al": 388, "H": 264, "S": 1245, "Cl": 58, "O": 444, "F": 146}, "rms_displacement_along_one_axis_at_298_K_Å": {"Ca": 0.098, "Al": 0.101, "H": 0.179, "S": 0.095, "Cl": 0.155, "O": 0.127, "F": 0.127}, "rms_displacement_along_one_axis_at_0_K_Å": {"Ca": 0.05, "Al": 0.051, "H": 0.14, "S": 0.045, "Cl": 0.068, "O": 0.068, "F": 0.067}, "rms_displacement_by_axis_at_298_K_Å": {"Ca": {"c": 0.086, "perpendicular to c": 0.104}, "Al": {"c": 0.079, "perpendicular to c": 0.111}, "H": {"c": 0.172, "perpendicular to c": 0.183}, "S": {"c": 0.096, "perpendicular to c": 0.094}, "Cl": {"c": 0.085, "perpendicular to c": 0.18}, "O": {"c": 0.126, "perpendicular to c": 0.128}, "F": {"c": 0.082, "perpendicular to c": 0.144}}}, "ground_state": {"method": "r²SCAN", "program": "dft", "energy_above_hull_meV_per_atom": 2, "magnetic_order": "none"}, "notes_on_the_results": {"notes": ["The zone's boundary is listed only where a wave doubles the cell. The softest mode there has 48% of its kinetic energy on O, 27% on Ca and 23% on S, and moves the atoms mostly perpendicular to c."]}, "run_times": {"this_property": ["r²SCAN single point (28 atoms, 4×4×4 k-mesh): 14 s on 4 vCPUs (AMD EPYC).", "r²SCAN single point, 106 runs: from 9 s (28 atoms, 4×4×4 k-mesh) to 40 s (56 atoms, 32 k-points) on 16 vCPUs (AMD EPYC), summing to 43 min.", "r²SCAN DFPT permittivity and Born charges with their ground state (28 atoms, 32 k-points, further k-points of its own for the field's response): 15 s on 16 vCPUs (AMD EPYC).", "phonopy, phonon spectrum and thermal properties from given force constants (28 atoms): 44 s on 4 vCPUs (Intel Xeon).", "phonopy, phonon density of states from given force constants (28 atoms): 17 s on 4 vCPUs (Intel Xeon).", "phonopy, phonon dispersion from given force constants (28 atoms): 2 s on 4 vCPUs (Intel Xeon).", "Together these used 12 vCPU-hours."]}}